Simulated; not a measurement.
{"formula": "KLi4NbO5", "space_group": "P-1", "property": "point defect", "of": {"defect": "Li vacancy", "site": ["Li", "2i", 0.1603, -0.0018, 0.3788]}, "method": {"name": "HSE06 supercell at one k-point, with the atoms held where r²SCAN left them after a search in PBEsol, and corrected for its size", "program": "VASP 6.6.1, with our DFT code for the band gap and the permittivities, and pydefect 0.10.1 for the correction", "known_error": "This sort of defect wasn't checked systematically, but donors' levels deeper than 0.1 eV were 0.3 eV from measured ones on average, and anion vacancies' 0.5 eV; it binds localised holes less deeply than our study in r²SCAN, by up to 2 eV in the widest gaps."}, "notes": ["The remaining notes are on the crystal's structure and ground state.", "In a wide-gap oxide of Ti, V, Nb, Ta, Mo or W, the gap in r²SCAN is typically 0 to 15% below the measured edge of absorption, by our tests."], "caution": "Some of these results are doubtful; see the notes after them.", "structure": {"cell": {"a": 5.774, "b": 5.886, "c": 8.212, "alpha": 88.22, "beta": 79.08, "gamma": 60.74}, "sites": [["K", "2i", 0.1139, 0.237, 0.0829], ["Li", "2i", 0.0952, 0.6107, 0.4159], ["Li", "2i", 0.1603, -0.0018, 0.3788], ["Li", "2i", 0.3859, 0.6637, 0.1142], ["Li", "2i", 0.4079, 0.3956, 0.602], ["Nb", "2i", 0.3558, 0.9396, 0.6988], ["O", "2i", 0.0221, 0.8158, 0.2257], ["O", "2i", 0.2408, 0.7562, 0.553], ["O", "2i", 0.2799, 0.2351, 0.4659], ["O", "2i", 0.424, 0.7125, 0.869], ["O", "2i", 0.474, 0.1649, 0.7785]], "relaxed_in": "r²SCAN", "starting_structure": "a calculated one from the Materials Project"}, "values": {"host_band_gap_eV": 5.59, "stable_charges": [1, 0, -1], "further_charges_may_be_stable": true, "transition_levels": [{"charges": "+1/0", "above_valence_band_eV": 0.52, "below_conduction_band_eV": 5.07}, {"charges": "0/-1", "above_valence_band_eV": 1.0, "below_conduction_band_eV": 4.6}]}, "ground_state": {"method": "r²SCAN", "program": "our DFT code", "energy_above_hull_meV_per_atom": 0, "magnetic_order": "none"}, "notes_on_the_results": {"notes": ["Charges from +1 to −1 were calculated, in a supercell of 88 atoms whose images lie 10.3 Å apart. There, at one mean-value k-point, away from Γ, VASP relaxed ten defect structures with PBEsol, and then, with r²SCAN, the best at each charge that the defect held. A relaxation stops, often at its first step in the second functional, once it is predicted to gain under 4 meV more in the first or 8 meV in the second, and that gain is counted. One that runs out of steps may have up to 50 meV left. The size correction (after Kumagai and Oba) uses a static permittivity of 9.7 to 13.5 by axis. Of three sites it is on the one that is lowest at a charge of −1, by 0.17 and 0.32 eV in PBEsol. Its other charges were started only there, and on another site its levels may differ. Of the four sites that Li has, only three were calculated.", "VASP then ran HSE06 on three of the defect's structures and on the perfect cell, with the atoms held. Those are the states that were stable in r²SCAN or might become so, and the hybrid hasn't tested any other charge. The valence-band top is the perfect cell's highest level, moved by r²SCAN's step from its k-point to the true top, and the gap of 5.6 eV is HSE06's by our DFT code.", "As the Fermi level rises through the gap, the defect's charge goes from +1 to 0, then −1. (+1/0) lies 0.52 eV above the valence-band top and 5.07 eV below the conduction-band bottom. (0/−1) lies 1.00 eV above the valence-band top and 4.60 eV below the conduction-band bottom.", "Counting from the valence-band top, the study from r²SCAN's energies, in the same gap, has (0/−1) at 1.56 eV. That study's energy at a charge of 0 isn't plain r²SCAN's, whose self-interaction tends to spread a carrier. The trapped hole's energy is taken from its orbital, as calculated in the same structure without that carrier.", "At a charge of −1, its 5 nearest O (at first 1.94 to 2.16 Å away) move about 0.1 Å outwards. At a charge of 0, with one unpaired electron and 86% of the atoms' spin on two O, its 5 nearest O (at first 1.94 to 2.16 Å away) move by up to 0.4 Å outwards. At a charge of +1, its 5 nearest O (at first 1.94 to 2.16 Å away) move by up to 0.3 Å outwards and 0.8 Å inwards, and two O have formed a bond of 1.52 Å.", "With self-interaction taken out, the study in r²SCAN traps a hole 1.56 eV from the valence-band top, at a charge of 0. Methods can differ by half an eV or more on such a carrier, even on one structure.", "No starting structure put a second hole into the first one's distortion, so a state with two may lie lower than any here, which would deepen its level or add one.", "In the study in r²SCAN, the last hole at a charge of +1 is bound hardly more deeply, if at all, than one that traps itself in the perfect crystal, which gains 0.76 eV with its self-interaction avoided. So it may belong or pass to the host, and that charge may not be stable. In such a compound of Nb, HSE06's gap may be too wide as well as too narrow, and the levels' depths err with it."]}, "run_times": {"this_property": ["Our DFT code, r²SCAN single point (22 atoms, 48 k-points): 10 s on 4 vCPUs (AMD EPYC).", "Our DFT code, HSE06 single point with band energies (22 atoms, 24 k-points, bands at 5 k-points): 2.1 min on 16 vCPUs (AMD EPYC).", "Our DFT code, r²SCAN single point with band energies (22 atoms, 75 k-points, bands at 4 k-points): 7 s on 16 vCPUs (AMD EPYC).", "Our DFT code, r²SCAN DFPT Γ-point phonons, permittivity and Born charges with their ground state (22 atoms, 48 k-points, further k-points of its own for the field's response): 42 s on 16 vCPUs (AMD EPYC).", "pydefect, finite-size charge corrections, 20 runs: 2 to 4 s each on 4 vCPUs (AMD EPYC), summing to 55 s.", "Its runs, timed or not, include those on the perfect crystal, and the semilocal search for the defect's structures."]}}